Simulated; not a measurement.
{"formula": "Tm2S3", "space_group": "Ia-3", "property": "an insulator's band gap by Slater's half-occupation idea, a semilocal stand-in for GW", "method": {"name": "the DFT-1/2 method, starting from the crystal as relaxed in r²SCAN", "program": "VASP 6.6.1; Quantum ESPRESSO 7.5 for the free atoms' tabulated potentials", "run_in": "PBEsol-1/2", "in_general": "Ferreira, Marques and Teles's method (2008) adds to PBEsol the change in an atom's potential on losing half an electron, cut off to give the widest gap. It is self-consistent, without spin–orbit coupling. Against Tran and Blaha's measured gaps (2017), ours average 0.3 eV too wide for 32 semiconductors (at worst 1.0), and too narrow for five wide-gap oxides (0.5), seven wide-gap halides (1.0), and copper(I) oxide and halides (0.9). Quantum ESPRESSO's atomic code gives that change in the potential, and VASP the levels. Our own scripts trim the change, add it to the PAW data, choose the shells and radii, and find the band edges.", "caveats": ["Its base functional and its rule for d shells were kept here partly because the alternatives overshot measured gaps further, and this crystal may have been among those compared.", "Our PAW files hold the 4f electrons of Tm in the core, as those of a trivalent ion, so its 4f moments and levels are left out unless a method treats that shell by name."]}, "structure": {"cell": {"a": 12.488}, "sites": [["Tm", "8a", 0, 0, 0], ["Tm", "24d", 0.2981, 0, 0.25], ["S", "48e", 0.0892, 0.1434, 0.6335]], "relaxed_in": "r²SCAN", "starting_structure": "a measured one from the Crystallography Open Database"}, "values": {"band_gap_in_PBEsol-1/2_in_eV": 3.72, "excess_of_the_least_direct_gap_over_the_band_gap_in_PBEsol-1/2_in_eV": 0}, "notes_on_the_results": {"notes": ["Band gap in PBEsol-1/2, by VASP, on the structure that r²SCAN gave: 3.72 eV, direct, at Γ.", "In plain PBEsol, the valence top's projection on the atoms' orbitals is 83% S p and 12% Tm p. Half an electron was taken from S 3p.", "The radius was scanned on a coarser k-mesh, where plain PBEsol gives a gap of 2.13 eV. With S 3p's potential cut off at 1.57, 1.83 and 2.14 Å, the gap is 3.50, 3.71 and 3.55 eV, so 1.85 Å was taken, at the peak of a curve through those.", "With the correction, the projection is 86% S p and 11% Tm p at the valence top, and 86% Tm d and 11% S d at the conduction bottom.", "Band gap in r²SCAN itself, by our DFT code in the ground state: 2.64 eV, direct, at Γ."]}, "run_times": {"this_calculation": ["VASP, PBEsol-1/2 ground state and band-edge search, with the coarser runs that choose the correction (40 atoms, 3×3×3 k-mesh): 10 min on 16 vCPUs (Intel Xeon)."]}}